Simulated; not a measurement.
{"formula": "C16H28N6O16U2", "space_group": "P-1", "property": "spin–orbit splittings at the band edges", "method": {"name": "r²SCAN with spin–orbit coupling", "program": "dft", "known_error": "In our tests on 11 semiconductors with no atom heavier than tellurium, r²SCAN's split-off energies were typically 5% under the measured ones (in Carrier and Wei, arXiv:cond-mat/0403409), while its gaps are usually too narrow, and its spin splittings have had only one test against measurement (Sakano et al., arXiv:1205.3005)."}, "notes": ["The bands, and so the gap, were made self-consistent with spin–orbit coupling, with no atom moved.", "The crystal has an inversion, which with time reversal keeps every level twofold, so no band's spins are split.", "Coordinates of k are in the reciprocal axes of the conventional cell.", "The remaining notes are on the crystal's structure and ground state.", "In a crystal of molecules, the gap in r²SCAN+rVV10 was typically 35 to 45% narrower than by G₀W₀ in our tests.", "With spin–orbit coupling a gap in r²SCAN+rVV10 is usually too narrow, so it needn't be nearer the real one than the gap without."], "structure": {"cell": {"a": 8.69, "b": 8.647, "c": 9.474, "alpha": 68.29, "beta": 81.19, "gamma": 69.05}, "sites": [["N", "2i", -0.0046, 0.3159, 0.0188], ["N", "2i", 0.1244, 0.8529, 0.3063], ["N", "2i", 0.3949, 0.2384, 0.4039], ["H", "2i", 0.0434, 0.2121, 0.3719], ["H", "2i", 0.0823, 0.5873, 0.6089], ["H", "2i", 0.1206, 0.8928, 0.1911], ["H", "2i", 0.1891, 0.8807, 0.6034], ["H", "2i", 0.1795, 0.4583, 0.354], ["H", "2i", 0.2757, 0.9743, 0.3453], ["H", "2i", 0.3119, 0.6646, 0.6183], ["H", "2i", 0.3039, 0.6137, 0.1334], ["H", "2i", 0.3292, 0.47, 0.4539], ["H", "2i", 0.3768, 0.7554, 0.3533], ["H", "2i", 0.3865, 0.1482, 0.5085], ["H", "2i", 0.4002, 0.3475, 0.071], ["H", "2i", 0.4023, 0.6584, 0.8981], ["H", "2i", 0.4876, 0.553, 0.2271], ["U", "2i", 0.2747, 0.1207, 0.8643], ["C", "2i", 0.0116, 0.793, 0.398], ["C", "2i", 0.0586, 0.7297, 0.5607], ["C", "2i", 0.2135, 0.7784, 0.554], ["C", "2i", 0.262, 0.8443, 0.3834], ["C", "2i", 0.3116, 0.4276, 0.3641], ["C", "2i", 0.394, 0.5046, 0.2111], ["C", "2i", 0.4752, 0.3493, 0.1531], ["C", "2i", 0.4864, 0.191, 0.2926], ["O", "2i", 0.0105, 0.6748, 0.1176], ["O", "2i", 0.1228, 0.6116, 0.9152], ["O", "2i", 0.1159, 0.2131, 0.6428], ["O", "2i", 0.1347, 0.2246, 0.0813], ["O", "2i", 0.1974, 0.9401, 0.9612], ["O", "2i", 0.337, 0.3091, 0.7593], ["O", "2i", 0.4299, 0.9667, 0.6928], ["O", "2i", 0.4562, 0.0399, 0.0548]], "relaxed_in": "r²SCAN+rVV10", "starting_structure": "a measured one from the Crystallography Open Database"}, "values": {"r²SCAN_gap_without_the_coupling_eV": 2.02, "r²SCAN_gap_with_the_coupling_eV": 1.83, "valence_top_at": "zone-boundary point k = (0.5, 0.5, 0.5)", "conduction_bottom_at": "zone-boundary point k = (0, 0, 0.5)", "valence_spin_splitting_meV": 0, "valence_spin_splitting_coefficient_α_eV_Å": 0, "conduction_spin_splitting_meV": 0, "conduction_spin_splitting_coefficient_α_eV_Å": 0}, "ground_state": {"method": "r²SCAN+rVV10", "program": "dft", "energy_above_hull_meV_per_atom": 290, "magnetic_order": "none"}, "notes_on_the_results": {"notes": ["Without the coupling, neither edge is a threefold level that lies clear of the other bands, so no split-off energy is given."]}, "run_times": {"this_property": ["r²SCAN single point, 2 runs (68 atoms): 20 s (18 k-points) and 52 s (80 k-points) on 16 vCPUs (Intel Xeon).", "r²SCAN single point with band energies, 2 runs (68 atoms, 18 k-points): 14 s (bands at 29 k-points) and 57 s (bands at 97 k-points) on 16 vCPUs.", "r²SCAN+SOC single point with band energies (68 atoms, 18 k-points, with a search for the band edges over many further k-points): 28 s on 16 vCPUs (AMD EPYC).", "Together these used 46 vCPU-minutes."]}}